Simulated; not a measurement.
{"step": "Ru(C6H6)(chd)* → Ru(C6H6)* + chd*", "covered_by": "H*, 20 in the cell, or 11.8 a nm²", "abbreviations": {"chd": "1,3-cyclohexadiene, C6H8", "C6H6": "benzene, C6H6"}, "face": "Ru(10-15)", "about": "Part of a network of reactions for the thermal atomic layer deposition of Ru on itself. The slab was cut from the crystal at rev-vdW-DF2's lattice (a = 2.711, c = 4.276 Å), and is 7.2 Å thick, with its lowest 50% of atoms held. It has narrow (0001) terraces, between steps of both close-packed sorts. In rev-vdW-DF2's tests of this slab with Cl, CO and an adatom, a finer k-mesh than the energies' moved an energy of adsorption by up to 0.01 eV (0.6%), a wider cell (where the site was the same) by 0.01 eV (0.6%), and more held layers by 0.13 eV (7.0%), where the percentages are of those energies' mean size.", "method": "Plane-wave PAW DFT in our DFT code. rev-vdW-DF2 made the structures and vibrations, from starts that learned potentials proposed, and r²SCAN+rVV10, optB88-vdW and RPBE are single points on those structures. optB88-vdW is close kin to rev-vdW-DF2, so their agreement shows little. RPBE has no dispersion, so it binds large fragments too weakly, to the slab and to each other. A star marks what is adsorbed. Energies are electronic, with no zero-point energy unless they say so. PET-MAD ran with D3 dispersion. The slab is Ru100, with its lowest 50 atoms held, in a cell of 1.69 nm² by 25 Å, with a dipole correction. Its k-mesh is 2×2 shifted for structures and 2×2 shifted for energies, which are extrapolated from a Gaussian smearing of 0.2 eV. Each energy had a search for lower electronic states. rev-vdW-DF2's also tested for a magnet, and the other methods have spin only where it found one. In a bond or a structure the slab's atoms are marked (s) and the layer's (l), and z is from the slab's highest atom under the layer alone. Atoms count as bonded within 1.22 times the sum of their covalent radii plus 0.1 Å, and hollows of different stacking aren't told apart. Wavenumbers are with the slab held still, so by the reduced mass the stretch of a bond to one of its atoms is too low, by up to about half where that atom is much the lighter. The layer is held still too, so the stretch of a heavy atom's bond to one of its light atoms can be several times too low. The layer's copies are spectators, and whatever the equation names is added to them. Every structure has that same count, which stay whole on the slab but are arranged anew, and its energy is taken against the layer alone, as its own search arranged it, which needn't be the lowest way. What is added can squeeze the spectators into the rest of a small cell, which can cost more than on a wide face at this coverage. Only a metal atom that is added, bare or in a complex, may bond to spectators, and not if one of its ligands is their like. Any other bond to one counts as another species, and so as another step. Whether such a layer would form, or last at a process's temperature, isn't tested here. Each reactant and product is at its lowest found, in a cell of its own with the whole layer. But Ru(C6H6)(chd)* was sought by landing the free molecule, so a lower form may lie behind a barrier. A path may pass through such a form, and the values still count from the given one.", "the_layer_alone_in_rev-vdW-DF2": {"copies_by_their_bonds": {"H to 3 Ru": 10, "H to 2 Ru": 10}}, "search": "The learned potential PET-MAD began 32 scans, tried tops in 144 further arrangements of the spectators, and refined the lowest. DFT tried 2 of its lowest paths, and a lower one may exist. Moves between sites, of the spectators too, are taken to be faster than the step.", "known_errors": ["Against 15 barriers of small molecules on Ru, Rh, Ir and NiAl, derived from measurements (three are those of functionals that match molecular beams, one of them RPBE), the mean absolute error was 0.41 eV (46% of the mean size) in rev-vdW-DF2, 0.50 (55%) in r²SCAN+rVV10, 0.35 (39%) in optB88-vdW and 0.16 (18%) in RPBE. On average rev-vdW-DF2 put the 7 from the gas 0.56 eV (77%) too low, the 5 splittings on the surface 0.29 eV (31%) too low and the 3 recombinations 0.28 eV (22%) too high. In rev-vdW-DF2, 29 differences between them of over 0.2 eV (0.87 on average) were 58% off, and 86% had the right sign. So rev-vdW-DF2 missed our pass mark (0.2 eV and 25%, with differences under 50% off and 85% right in sign). RPBE met it. Trends between faces are barely tested. No measured case had a halogen, a precursor or a large ligand, or was on Mo or a silicide.", "In all 26 whole reactions that were checked against tabulated enthalpies (of metal halides, carbonyls and RuO₄), all four methods put the way from the gaseous precursor to the film too far uphill, by a mean 1.6 to 1.9 eV a molecule (47% to 57% of the mean size). Their spread doesn't show this error, and how it's shared among the steps is unknown.", "That check is of clean faces. Among spectators only two values were checked, water's binding among O on Ru and CO's barrier to burning among O on Rh (with 0.44 of a layer, against the measured 0.5), and the mean absolute error was 0.18 eV (20% of the mean size) in rev-vdW-DF2, 0.33 (37%) in r²SCAN+rVV10, 0.18 (21%) in optB88-vdW and 0.27 (30%) in RPBE. These are too few for a pass.", "A lower arrangement may exist. A fragment that is no step's reactant has seldom had such a start.", "Of 161 random states and tops on covered faces, a search twice as long from another seed found one lower by over 0.1 eV for 29 (18%), by 1.12 eV at most, and only a higher one for 25. It found one for 1 of the 2 that had none.", "In 14 random cases with no spin in the narrower cells, VASP's r²SCAN+rVV10 gave the saddles' heights over their two ends within 0.008 eV of this program's on average (1.0% of their mean size), and 0.04 eV at worst."], "outcome": "The top is a saddle that was converged on DFT's forces, with a negative curvature along its mode. DFT relaxations from its two sides gave the structures before and after it. Those could stop at 0.05 eV/Å, so either may be a shelf and no true minimum. It's the highest point of a path of several stages, not all of which DFT followed.", "top_above_the_reactants_eV": {"covered": {"rev-vdW-DF2": 0.43, "r²SCAN+rVV10": 0.52, "optB88-vdW": 0.34, "RPBE": 0.54, "range": "0.20 eV, 44% of their mean size (0.18 eV without RPBE)"}, "clean": {"rev-vdW-DF2": 0.35, "r²SCAN+rVV10": 0.41, "optB88-vdW": 0.22, "RPBE": 0.39}}, "top_above_the_free_molecule_eV": {"covered": {"rev-vdW-DF2": -2.28, "r²SCAN+rVV10": -2.73, "optB88-vdW": -2.06, "RPBE": 0.84, "range": "3.57 eV, 181% of their mean size (0.67 eV without RPBE)", "signs": "differ, but only by RPBE's"}, "clean": {"rev-vdW-DF2": -3.73, "r²SCAN+rVV10": -4.27, "optB88-vdW": -3.57, "RPBE": -0.64}}, "rise_of_the_top_from_the_clean_face_eV": {"rev-vdW-DF2": 1.45, "r²SCAN+rVV10": 1.54, "optB88-vdW": 1.51, "RPBE": 1.48, "range": "0.09 eV, 6% of their mean size (0.09 eV without RPBE)", "signs": "agree"}, "entrance": "PET-MAD pressed the molecule through the layer onto the slab and lifted it off in several ways, and DFT relaxed only the highest point of the lowest one or two, with the height of its centre held and springs that keep its bonds from stretching far, which can raise it. A point whose layer then moved by over 0.8 Å is passed over, so the easiest way in may be lower. It lay 3.6 Å from the slab, and at -0.51 eV against the free molecule in rev-vdW-DF2. So no clear barrier over the gas was seen, but the potential may hide one further in.", "rates": {"about": "By transition-state theory, at kT/h over the highest in free energy of the top and the two sides, with no tunnelling, diffusion or count of equivalent paths. Where two fragments meet, a constant is per site, and is to be multiplied by both coverages. The adsorbate's atoms vibrate harmonically on a rigid slab, with imaginary modes and those under 50 cm⁻¹ raised to that, which understates the entropy of what is loosely bound. They leave out the layer's own vibrations and the entropy of its arrangements. The products apart have no energy here, so no rise to them is counted.", "°C": [200, 300, 400], "forward": {"rev-vdW-DF2_zero_point_change_to_the_top_eV": -0.03, "rev-vdW-DF2_prefactor_over_the_top_at_300_°C_per_s": "2.1e+13", "log10_rate_constant_per_s": {"rev-vdW-DF2": [8.9, 9.8, 10.4], "r²SCAN+rVV10": [8.0, 9.0, 9.7], "optB88-vdW": [9.9, 10.6, 11.1], "RPBE": [7.8, 8.8, 9.6], "range": [2.1, 1.8, 1.5], "range_without_RPBE": [1.9, 1.6, 1.4]}}, "from_the_gas": {"about": "Of an ideal gas that is trapped at every collision, and then either leaves or takes this step, on 15 sites a nm². It assumes a free way to where the path begins, which may be a ready hole in the layer, so the real chance may be orders of magnitude lower.", "collisions_per_site_and_s_at_10_Pa": [5000.0, 4600.0, 4200.0], "log10_chance_per_collision_if_the_way_in_is_free": {"rev-vdW-DF2": [0.0, 0.0, 0.0], "r²SCAN+rVV10": [0.0, 0.0, 0.0], "optB88-vdW": [0.0, 0.0, 0.0], "RPBE": [-14.8, -13.2, -12.0], "range": [14.8, 13.2, 12.0], "range_without_RPBE": [0.0, 0.0, 0.0]}}}, "in_rev-vdW-DF2": {"apart": {"Ru(C6H6)(chd)*": "Ru to 5 Ru; C to 1 Ru (×7); Ru to a spectator's H"}, "along_the_path": {"before": {"eV_against_the_top_on_the_structures_mesh": -0.44, "parting_Ru1–C6_Å": 2.15, "bonded": "Ru to 5 Ru; C to 1 Ru (×8)"}, "top": {"eV_against_the_top_on_the_structures_mesh": 0.0, "parting_Ru1–C6_Å": 2.75, "bonded": "Ru to 5 Ru; C to 1 Ru (×8)"}, "after": {"eV_against_the_top_on_the_structures_mesh": -0.22, "parting_Ru1–C6_Å": 3.38, "bonded": "Ru to 5 Ru; C to 1 Ru (×8)"}}, "at_the_top": {"bonds_to_the_slab_Å": {"Ru1–Ru(s)": [2.42, 2.54, 2.58, 2.73, 2.88], "C4–Ru(s)": [2.14], "C6–Ru(s)": [2.37], "C14–Ru(s)": [2.25], "C16–Ru(s)": [2.24], "C18–Ru(s)": [2.17], "C20–Ru(s)": [2.34], "C22–Ru(s)": [2.16], "C24–Ru(s)": [2.4]}, "own_bonds_Å": {"C2–C4": 1.43, "C4–C6": 1.45, "C6–C8": 1.53, "C8–C11": 1.53, "C2–C14": 1.42, "C11–C14": 1.52, "C16–C18": 1.44, "C18–C20": 1.45, "C20–C22": 1.43, "C22–C24": 1.43, "Ru1–C26": 2.24, "C16–C26": 1.47, "C24–C26": 1.47}, "bader_charge_e": -0.41, "bader_charges_e": {"Ru1": 0.17, "C2": -0.09, "C4": -0.11, "C6": -0.16, "C8": 0.04, "C11": 0.05, "C14": -0.11, "C16": -0.12, "C18": -0.1, "C20": -0.09, "C22": -0.11, "C24": -0.09, "C26": -0.14}, "work_function_eV": {"the_layer_alone": 5.53, "with_it": 4.22}, "wavenumbers_cm-1": "44i 70 83 91 107 113 122 152 176 185 204 217 249 285 294 301 388 398 460 501 528 532 552 578 595 723 743 748 773 773 797 813 839 852 856 871 880 885 898 921 945 951 977 988 996 1062 1065 1100 1102 1112 1136 1163 1198 1259 1270 1296 1299 1311 1354 1363 1368 1383 1408 1418 1424 1439 1454 2873 2899 2918 2946 2968 3012 3036 3037 3047 3048 3054 3063 3068 3095", "to_the_nearest_spectators_Å": ["C14–H(l) 2.25", "C6–H(l) 2.28", "H3–H(l) 2.36"], "structure_Å": "Ru1 0.00 0.00 0.70; C2 3.29 1.97 1.95; H3 4.22 2.52 1.76; C4 3.36 0.55 2.12; H5 4.34 0.08 2.26; C6 2.12 -0.12 2.45; H7 2.21 -1.18 2.70; C8 1.29 0.65 3.49; H9 1.91 0.59 4.41; H10 0.36 0.13 3.74; C11 1.06 2.13 3.16; H12 1.09 2.72 4.10; H13 0.05 2.28 2.76; C14 2.10 2.70 2.21; H15 2.23 3.79 2.27; C16 -2.38 -1.17 1.97; H17 -1.73 -1.95 2.38; C18 -3.78 -1.43 1.86; H19 -4.16 -2.43 2.10; C20 -4.72 -0.33 1.83; H21 -5.78 -0.55 1.92; C22 -4.25 1.00 2.02; H23 -4.92 1.80 2.34; C24 -2.86 1.26 1.80; H25 -2.52 2.29 1.90; C26 -1.85 0.20 1.94; H27 -1.13 0.44 2.74; Ru(s) 0.84 0.54 -1.68; Ru(s) -0.45 -1.76 -0.90; Ru(s) -1.81 0.68 -0.94; Ru(s) 2.68 0.04 0.15; Ru(s) 1.47 2.40 0.07; Ru(s) -2.99 -1.55 -0.15; Ru(s) -4.24 0.85 -0.13; H(l) 0.36 3.46 1.00; H(l) 3.15 -1.50 0.96; H(l) 4.28 3.99 -0.08"}}, "notes": ["In RPBE the reactant lies above the free molecule at this structure, so barriers and rates from that state mean little there."], "doubts": ["Some of these results are doubtful; see the notes after them."], "notes_on_the_results": {"doubts": ["Ru(C6H6)(chd)* has a ring that lies on the surface, and holds its Ru by only one carbon, so it's well on the way to splitting.", "Ru(C6H6)(chd)* on the clean face has a ring that lies on the slab, and holds its Ru by only one carbon, so it's well on the way to splitting.", "In rev-vdW-DF2 2 of 4 starts of Ru(C6H6)(chd)* on the clean face didn't stay as they were. The lowest of those became Ru(chd)* + C6H6*, 0.92 eV below the given state, which may be short-lived."]}, "run_times": ["a search for a fragment's layers with the learned potential PET-MAD (140 atoms): 1,670 s on 16 vCPUs (AMD EPYC).", "anneals by molecular dynamics, and relaxations with a learned potential, and not DFT (120 atoms): 63 s on one shared H100.", "relaxations with a learned potential, and not DFT (120 atoms): 1 s on one shared H100.", "rev-vdW-DF2 relaxation of a slab in our DFT code, 4 runs (120 atoms): 158 to 213 s each on 16 vCPUs (AMD EPYC).", "rev-vdW-DF2 single point on a slab in our DFT code, with a search for lower electronic states, 4 runs (120 to 147 atoms): 68 to 840 s each on 16 vCPUs (AMD EPYC).", "a search for a fragment's poses with the learned potential PET-MAD (127 atoms): 1,795 s on 16 vCPUs (AMD EPYC).", "a search for a step's saddles with the learned potential PET-MAD, 2 runs (127 to 147 atoms): 2,947 to 6,658 s each on 16 vCPUs (AMD EPYC, Intel Xeon).", "a search for a fragment's poses among spectators with the learned potential PET-MAD (147 atoms): 1,749 s on 16 vCPUs (AMD EPYC).", "rev-vdW-DF2 search for a saddle and its ends in our DFT code, with the learned potential PET-MAD choosing the steps (147 atoms): 2,658 s on 16 vCPUs (AMD EPYC).", "r²SCAN+rVV10 single point on a slab in our DFT code, with a search for lower electronic states, 2 runs (120 to 147 atoms): 395 to 641 s each on 16 vCPUs (AMD EPYC, Intel Xeon).", "optB88-vdW single point on a slab in our DFT code, with a search for lower electronic states, 2 runs (120 to 147 atoms): 85 to 92 s each on 16 vCPUs (AMD EPYC).", "RPBE single point on a slab in our DFT code, with a search for lower electronic states, 2 runs (120 to 147 atoms): 63 to 98 s each on 16 vCPUs (AMD EPYC, Intel Xeon).", "rev-vdW-DF2 force constants of an adsorbate by finite differences in our DFT code, 5 runs (147 atoms): 1,256 to 2,477 s each on 16 vCPUs (AMD EPYC, Intel Xeon)."]}